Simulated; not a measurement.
{"formula": "LiCdBO3", "space_group": "P-6", "property": "electronic permittivity and Born charges", "method": {"name": "HSE06 perturbation theory, with the ions held, on the structure from r²SCAN", "program": "dft", "known_error": "In our tests of HSE06 on 19 crystals without moments, the electronic permittivity was typically 2% from the measured one, and at worst 35% too low."}, "notes": ["The indices and the reflectance, at normal incidence, hold well below the gap and above the vibrations, and the polarisability is by Clausius and Mossotti's relation. A single permittivity is a mean over directions, and the single index and the reflectance follow from the mean electronic permittivity. The principal indices are listed lowest first, and the birefringence is their spread.", "Tensors have x along a and y in the plane of a and b, and a Born tensor is that of the atom at its site's listed position, with a row for each direction of the field. An element's sites are numbered in the structure's order.", "The structure's stability wasn't tested in HSE06.", "The remaining notes are on the crystal's structure and ground state.", "The gap in r²SCAN is typically 20 to 30% too narrow, by our tests."], "values": {"electronic_permittivity": 3.01, "refractive_index": 1.74, "principal_refractive_indices": [1.691, 1.757, 1.757], "birefringence": 0.066, "reflectance_below_the_gap": 0.072, "electronic_polarisability_Å3_per_formula_unit": 6.22, "electronic_permittivity_tensor": [[3.09, 0, 0], [0, 3.09, 0], [0, 0, 2.86]], "born_charges_e": [{"site": "Li", "mean": 1.05, "tensor": [[1.09, 0.03, 0], [0.05, 1.08, 0], [0, 0, 0.98]]}, {"site": "Cd", "mean": 2.34, "tensor": [[2.33, 0.13, 0], [-0.17, 2.19, 0], [0, 0, 2.49]]}, {"site": "B1", "mean": 2.04, "tensor": [[2.86, -0.55, 0], [0.55, 2.86, 0], [0, 0, 0.42]]}, {"site": "B2", "mean": 2.05, "tensor": [[2.85, -0.59, 0], [0.59, 2.85, 0], [0, 0, 0.47]]}, {"site": "B3", "mean": 1.93, "tensor": [[2.58, -0.56, 0], [0.56, 2.58, 0], [0, 0, 0.64]]}, {"site": "O1", "mean": -1.83, "tensor": [[-2.02, -0.41, 0], [-0.7, -2.05, 0], [0, 0, -1.42]]}, {"site": "O2", "mean": -1.83, "tensor": [[-1.49, 0.31, 0], [0.05, -2.6, 0], [0, 0, -1.41]]}, {"site": "O3", "mean": -1.73, "tensor": [[-1.6, 0.2, 0], [-0.1, -2.45, 0], [0, 0, -1.15]]}]}, "structure": {"cell": {"a": 8.312, "c": 3.255}, "sites": [["Li", "3j", 0.3832, 0.0413, 0], ["Cd", "3k", 0.0302, 0.7027, 0.5], ["B", "1a", 0, 0, 0], ["B", "1c", "1/3", "2/3", 0], ["B", "1f", "2/3", "1/3", 0.5], ["O", "3j", 0.1915, 0.1055, 0], ["O", "3j", 0.2276, 0.4755, 0], ["O", "3k", 0.5402, 0.1446, 0.5]], "relaxed_in": "r²SCAN", "starting_structure": "a measured one from the Crystallography Open Database"}, "ground_state": {"method": "r²SCAN", "program": "dft", "energy_above_hull_meV_per_atom": 0, "magnetic_order": "none"}, "run_times": {"this_property": ["HSE06 single point (18 atoms, 20 k-points): 7 s on 16 vCPUs (AMD EPYC).", "HSE06 DFPT permittivity and Born charges with their ground state (18 atoms, 20 k-points, further k-points of its own for the field's response): 1.8 min on 16 vCPUs (Intel Xeon).", "Together these used 30 vCPU-minutes."]}}